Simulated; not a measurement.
{"formula": "La2MgCSb", "space_group": "P4/mmm", "property": "relaxed structure and formation energy", "method": {"name": "r²SCAN", "program": "dft", "known_error": "On compounds other than oxides and halides in our tests, it missed measured formation enthalpies by 0.06 eV per atom and volumes by 1.6% on average. Its competing phases and elements may have used any of our builds. Put on one zero, their energies agreed within 0.13 meV per atom in nine of ten, but about one magnetic run in fifty ended in another state."}, "notes": ["A learned potential took the relaxation's first steps, and DFT finished it. No distortion of lower symmetry was looked for, except any that an order of spins or orbitals brings, so the crystal may be unstable against one.", "The values with spin–orbit coupling rest on a further run, with no atom moved. All the others leave it out.", "The hull is built from a list of measured and predicted phases of these elements, in the same method. Most of those were relaxed by a learned potential and then loosely by DFT, which in a few left the potential's cell as it was.", "The states at the Fermi level are averaged over about 0.1 eV.", "Our list of phases has no other structure of this formula, so none was compared."], "values": {"formation_energy_eV_per_atom": -0.648, "energy_above_hull_meV_per_atom": 114, "cohesive_energy_eV_per_atom": 4.59, "band_gap_eV": 0.0, "states_at_fermi_level_per_eV_per_atom": 0.38, "unenhanced_sommerfeld_coefficient_mJ_per_K2_per_mol_of_atoms": 0.89, "density_g_per_cm3": 5.82, "volume_Å3_per_atom": 24.88, "magnetic_order": "none", "formation_energy_with_spin_orbit_eV_per_atom": -0.649, "band_gap_with_spin_orbit_eV": 0.0, "states_at_fermi_level_with_spin_orbit_per_eV_per_atom": 0.38, "dimensions_of_bonding": 3, "is_polar": false, "nearest_neighbours_Å": {"Mg–C": 2.2, "La–C": 2.66, "La–Sb": 3.45}, "neighbours": {"La": "2 C at 2.66 Å (180° apart), 4 Mg at 3.45 Å, 4 Sb at 3.45 Å and 4 La at 3.76 Å", "Mg": "2 C at 2.20 Å (180° apart) and 8 La at 3.45 Å", "C": "2 Mg at 2.20 Å (180° apart) and 4 La at 2.66 Å [CMg₂La₄ octahedron]", "Sb": "8 La at 3.45 Å"}, "shortest_distances_of_other_pairs_Å": {"Mg–Sb": 3.76}, "lowest_mixture_of_other_formulas": [{"formula": "LaSb", "space_group": "Fm-3m", "share_of_atoms": 0.32, "formation_energy_eV_per_atom": -1.534, "structure_is_from": "the Materials Project"}, {"formula": "La4C7", "space_group": "P2_1/c", "share_of_atoms": 0.293, "formation_energy_eV_per_atom": -0.325, "structure_is_by_analogy": true}, {"formula": "LaMg3", "space_group": "Fm-3m", "share_of_atoms": 0.267, "formation_energy_eV_per_atom": -0.152, "structure_is_from": "the Materials Project"}, {"formula": "La5CSb3", "space_group": "P6_3/mcm", "share_of_atoms": 0.12, "formation_energy_eV_per_atom": -1.123, "structure_is_from": "our own calculations"}], "energy_above_that_mixture_meV_per_atom": 114}, "structure": {"cell": {"a": 5.313, "c": 4.407}, "sites": [["La", "2e", 0, 0.5, 0.5], ["Mg", "1a", 0, 0, 0], ["C", "1b", 0, 0, 0.5], ["Sb", "1c", 0.5, 0.5, 0]], "relaxed_in": "r²SCAN", "before_relaxation": {"source": "a calculated one from the Alexandria database", "space_group": "P4/mmm", "cell": {"a": 5.301, "c": 4.423}, "sites": [["La", "2e", 0, 0.5, 0.5], ["Mg", "1a", 0, 0, 0], ["C", "1b", 0, 0, 0.5], ["Sb", "1c", 0.5, 0.5, 0]]}}, "notes_on_the_results": {"notes": ["The formation energy is relative to double hcp La, hcp Mg, graphite and rhombohedral Sb.", "No lower state came from starting with parallel spins."]}, "run_times": {"relaxation_and_ground_state": ["The learned potential PET-MAD, first guess at the structure, which DFT may not use (5 atoms): 11 s on 4 vCPUs (AMD EPYC).", "r²SCAN single point, 5 runs (5 atoms): from 8 s (250 k-points, light settings) to 17 s (250 k-points, spin-polarised, light settings) on 4 vCPUs (Intel Xeon), summing to 65 s.", "r²SCAN relaxation (5 atoms, 300 k-points, 4 steps): 17 s on 4 vCPUs (Intel Xeon).", "r²SCAN single point with band energies (5 atoms, 360 k-points, bands at 183 k-points): 18 s on 4 vCPUs (Intel Xeon).", "r²SCAN single point with density of states (5 atoms, 224 k-points, 1,792-point k-mesh for the density of states): 16 s on 4 vCPUs (Intel Xeon).", "r²SCAN+SOC single point with density of states (5 atoms, 224 k-points, 1,792-point k-mesh for the density of states): 20 s on 16 vCPUs (Intel Xeon).", "Together these used 14 vCPU-minutes."]}}